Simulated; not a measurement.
{"formula": "Cr3AsN", "space_group": "I4/mcm", "property": "electric field gradients and quadrupole couplings", "method": {"name": "r²SCAN", "program": "dft", "known_error": "In our tests on 74 crystals, none a known magnet or with a U, 83 quadrupole couplings lay typically 10% from the measured ones, but small ones can be far off, and in four salts with nearly degenerate d orbitals Fe's Mössbauer splittings were mostly 1.6 to 3 times too large."}, "notes": ["The gradients are for atoms at rest. Vzz is the tensor's principal value of largest size. A coupling is the size of eQVzz/h, for the isotope's tabulated quadrupole moment Q (Stone, IAEA, INDC(NDS)-0833, 2021). A site's number counts its element's sites in the structure's order.", "The gradients are those of the magnetic state, whose order, uneven filling of the orbitals or slight distortion can give a site a gradient or an asymmetry that the structure's symmetry forbids. Where it makes a site's atoms differ, the largest is given. An NQR line leaves out the hyperfine field of that order, which would split it.", "The remaining notes are on the crystal's structure and ground state.", "A real form can lie above another if it is made at high pressure or temperature. DFT can also misrank two forms, as r²SCAN puts rutile above anatase, and hcp Co above bcc.", "r²SCAN can give a metal moments that are too large, or that the real one lacks, and can choose the wrong order.", "r²SCAN's large moments on Cr made several metals' volumes over 5% too large in our tests.", "r²SCAN puts the magnetic metals Cr, Fe and Co too low in energy beside many of their compounds, so this crystal's energy above the hull may be too high."], "caution": "Some of these results are doubtful; see the notes after them.", "structure": {"cell": {"a": 5.357, "c": 8.293}, "sites": [["Cr", "4a", 0, 0, 0.25], ["Cr", "8h", 0.1737, 0.6737, 0], ["As", "4b", 0, 0.5, 0.25], ["N", "4c", 0, 0, 0]], "relaxed_in": "r²SCAN", "starting_structure": "a measured one from the Crystallography Open Database"}, "values": {"sites": {"Cr1": {"Vzz_1e21_V_per_m2": -3.18, "asymmetry": 0.0, "isotope": "53Cr", "quadrupole_coupling_size_MHz": 11.6, "highest_NQR_line_MHz": 5.78}, "Cr2": {"Vzz_1e21_V_per_m2": -1.78, "asymmetry": 0.61, "isotope": "53Cr", "quadrupole_coupling_size_MHz": 6.44, "highest_NQR_line_MHz": 3.42}, "As": {"Vzz_1e21_V_per_m2": -6.1, "asymmetry": 0.0, "Vzz_axis": "along c", "isotope": "75As", "quadrupole_coupling_size_MHz": 45.9, "highest_NQR_line_MHz": 22.9}, "N": {"Vzz_1e21_V_per_m2": 0.21, "asymmetry": 0.0, "isotope": "14N", "quadrupole_coupling_size_MHz": 0.103, "highest_NQR_line_MHz": 0.078}}}, "ground_state": {"method": "r²SCAN", "program": "dft", "energy_above_hull_meV_per_atom": 137, "magnetic_order": "ferrimagnetic", "kind_of_order_is_decided_in_this_method": false}, "notes_on_the_results": {"notes": ["By Löwdin's projections, As's p orbital along the axis of Vzz holds 1.29 electrons, and the two across it 1.26 each on average. These counts move charge from anions to cations, so they compare only between sites with like neighbours, and to about 0.03 electron. In our tests an imbalance of under 0.2 electron followed the gradient poorly.", "At Cr1, Cr2 and N, a coarser mesh of k-points may change the gradient by up to a quarter, or by 0.04 × 10²¹ V/m² where it is small.", "The remaining notes are on the crystal's structure and ground state.", "Another structure of this formula, one built by analogy in space group Cmcm, lies 26 meV per atom below the crystal.", "The magnetic order is undecided, since the lowest states are too close to rank with confidence."]}, "run_times": {"this_property": ["r²SCAN single point with electric field gradients, 2 runs (10 atoms, spin-polarised): 30 s (12×12×12 k-mesh) and 47 s (15×15×15 k-mesh) on 16 vCPUs (AMD EPYC).", "r²SCAN single point (10 atoms, 9×9×9 k-mesh, spin-polarised): 42 s on 4 vCPUs (AMD EPYC).", "Together these used 23 vCPU-minutes."]}}